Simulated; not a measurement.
{"formula": "K2V8O21", "space_group": "C2/m", "property": "Bader charges", "method": {"name": "r²SCAN, with Bader's analysis of the density", "program": "our DFT code", "known_error": "In our tests on over 100 crystals, our DFT code's and VASP's mean charges of an element differed by 0.01 e in the median, and by about 0.3 e at most, in perchlorates, where our DFT code's match a calculation with all the electrons."}, "notes": ["Sites are numbered by element in the order of the structure's list, and are given only where an element's atoms differ by 0.05 e or more.", "A Bader charge is not an oxidation state: in a salt it's usually smaller, and in an alloy it also counts how the atoms share the space.", "Our own script averages the atoms' charges, and gives any maximum of the density on a bond between two like atoms of a non-metal or metalloid to those atoms.", "The remaining notes are on the crystal's structure and ground state.", "The gap in r²SCAN is typically 20 to 30% too narrow, by our tests."], "structure": {"cell": {"a": 15.081, "b": 3.552, "c": 14.81, "beta": 91.24}, "sites": [["K", "4i", 0.4732, 0, 0.6881], ["V", "4i", 0.0896, 0, 0.9243], ["V", "4i", 0.1683, 0, 0.5208], ["V", "4i", 0.189, 0, 0.7289], ["V", "4i", 0.3117, 0, 0.9274], ["O", "2a", 0, 0, 0], ["O", "4i", 0.044, 0, 0.8254], ["O", "4i", 0.0943, 0, 0.442], ["O", "4i", 0.1127, 0, 0.6221], ["O", "4i", 0.1941, 0, 0.0342], ["O", "4i", 0.2132, 0, 0.8587], ["O", "4i", 0.2846, 0, 0.6865], ["O", "4i", 0.2912, 0, 0.4725], ["O", "4i", 0.3387, 0, 0.261], ["O", "4i", 0.3831, 0, 0.0492], ["O", "4i", 0.3876, 0, 0.8557]], "relaxed_in": "r²SCAN", "starting_structure": "a calculated one from the Materials Project"}, "values": {"mean_charges_e": {"K": 0.9, "V": 2.31, "O": -0.97}, "charges_of_unlike_sites_e": {"O1": -0.97, "O2": -0.83, "O3": -0.84, "O4": -1.02, "O5": -1.16, "O6": -1.07, "O7": -0.78, "O8": -1.12, "O9": -1.03, "O10": -1.07, "O11": -0.75}, "mean_basin_volumes_Å3": {"K": 19.5, "V": 6.7, "O": 14.2}}, "ground_state": {"method": "r²SCAN", "program": "our DFT code", "energy_above_hull_meV_per_atom": 6, "magnetic_order": "none"}, "run_times": {"this_property": ["Our DFT code, r²SCAN single point with Bader charges (31 atoms, 96 k-points): 27 s on 16 vCPUs (AMD EPYC)."]}}